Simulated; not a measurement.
{"formula": "La4CuIn12", "space_group": "Im-3m", "property": "optical response and colour of a metal", "method": {"name": "r²SCAN", "program": "dft", "known_error": "In our tests on 21 metals, its reflectance near 633 nm missed the measured one by 4 percentage points in the median, but by 19 to 28 in copper, TiN and AuAl₂, and in an earlier test by 38 in VN."}, "notes": ["The spectrum is that of independent particles, without local fields or spin–orbit coupling. The free electrons' damping isn't calculated, but taken as 0.1 eV. The transitions between bands are smeared by 0.1 eV, and their lifetimes, which would smooth peaks and dips, are left out.", "A reflectance is a flat surface's at normal incidence, and the colour is that of its mirror reflection in daylight. They and ε are means over polarisations. The film is free-standing and has that mean ε, and the sunlight is AM1.5G. The sphere is far smaller than the wavelength, and a value for a range is a mean over photon energy.", "r²SCAN misplaces the f levels of La, so the transitions from or to them are unreliable.", "The lowest plasmon is taken as the first energy at which ε₁ rises through zero with an ε₂ under 2, or under 5 if that zero is sharp. The strongest peak of energy loss can lie far higher. Over 8 eV ε₁ often grazes zero, so the plasmon can be many eV wide, and another zero could have counted. Its energy hasn't been tested against measurement."], "structure": {"cell": {"a": 9.595}, "sites": [["La", "8c", 0.25, 0.25, 0.25], ["Cu", "2a", 0, 0, 0], ["In", "12d", 0.25, 0, 0.5], ["In", "12e", 0.283, 0, 0]], "relaxed_in": "r²SCAN", "starting_structure": "a calculated one from the Alexandria database"}, "values": {"unscreened_plasma_energy_of_free_electrons_eV": 3.7, "lowest_plasmon_eV": 11.73, "interband_onset_eV": null, "reflectance_percent": {"450 nm": 64, "550 nm": 71, "633 nm": 74, "650 nm": 73}, "permittivity_at_633_nm": {"ε1": -18, "ε2": 21}, "interband_ε2": {"0.5 eV": 105, "0.75 eV": 70, "1 eV": 57, "1.25 eV": 44, "1.5 eV": 36, "2 eV": 20, "3 eV": 8.6, "5 eV": 8.0}, "plasmonic_quality_−ε1/ε2_at_633_nm": 0.86, "colour_CIELAB": {"L*": 87, "a*": 0, "b*": 6, "C*": 6}, "sunlight_absorbed_by_an_opaque_piece_percent": 29, "daylight_through_a_10_nm_film_percent": 24, "absorption_of_a_small_sphere_in_water_um2_per_um3": {"400 to 700 nm": 17, "700 to 1350 nm": 3.2}, "mean_interband_ε2_from_800_to_2500_nm": 58}, "ground_state": {"method": "r²SCAN", "program": "dft", "energy_above_hull_meV_per_atom": 22, "magnetic_order": "none"}, "notes_on_the_results": {"notes": ["With the transitions between bands, the lowest plasmon lies at 11.73 eV, where the mean ε₁ rises through zero and ε₂, with the free electrons' part, is 0.23.", "Up to 8 eV, the mean ε₂ of the transitions between bands has a local peak of 9.0 at 4.3 eV. It is already over 1 at 0.3 eV, the lowest energy that is looked at, so no onset is given. A clear window, in which it stays under 1 just above the plasmon, is looked for only where the plasmon lies under 5 eV.", "The absorption of a small sphere of it in water has no strong, clear peak between 0.5 and 5 eV, but rises to 66 μm² per μm³ by 5 eV. The sphere's plasmon needs ε₁ near −3.5 and a small ε₂."]}, "run_times": {"this_property": ["r²SCAN single point with independent-particle optics (17 atoms, 6×6×6 k-mesh, 280 bands, k·p interpolation between the k-points): 3.5 min on 4 vCPUs (AMD EPYC)."]}}